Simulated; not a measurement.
{"formula": "Zr2NbCo2", "space_group": "Immm", "property": "relaxed structure and formation energy", "method": {"name": "r²SCAN", "program": "dft", "known_error": "On alloys and other crystals with few anions or none in our tests, it missed measured formation enthalpies by 0.05 eV per atom and volumes by 1.5% on average. Its competing phases and elements may have used any of our builds. Put on one zero, their energies agreed within 0.13 meV per atom in nine of ten, but about one magnetic run in fifty ended in another state."}, "notes": ["A learned potential took the relaxation's first steps, and DFT finished it. No distortion of lower symmetry was looked for, except any that an order of spins or orbitals brings, so the crystal may be unstable against one.", "The hull is built from a list of measured and predicted phases of these elements, in the same method. Most of those were relaxed by a learned potential and then loosely by DFT, which in a few left the potential's cell as it was.", "In our tests the cohesive energies of 22 transition metals missed by 0.4 eV per atom on average, and a compound carries its elements' errors in proportion.", "The states at the Fermi level are averaged over about 0.1 eV.", "The formation energy is relative to ω-Zr (lower in r²SCAN than its usual form), bcc Nb and ferromagnetic fcc Co (lower in r²SCAN than its usual form).", "Our list of phases has no other structure of this formula, so none was compared.", "r²SCAN puts the magnetic metals Cr, Fe and Co too low in energy beside many of their compounds, so one that has been made can seem unstable, most of all where that element is among its competing phases. In our tests, the formation energies of CoSb, Co₂P, Zr₂Co, HfCo₂, FeGe, FeSi and Cr₃Si lay about 0.1 to 0.2 eV per atom above measured ones, but those of Pt's alloys with Cr or Fe (CrPt₃, FePt, FePt₃ and Fe₃Pt) lay about as far below."], "values": {"formation_energy_eV_per_atom": -0.14, "energy_above_hull_meV_per_atom": 114, "cohesive_energy_eV_per_atom": 5.59, "band_gap_eV": 0.0, "states_at_fermi_level_per_eV_per_atom": 0.81, "unenhanced_sommerfeld_coefficient_mJ_per_K2_per_mol_of_atoms": 1.9, "density_g_per_cm3": 7.75, "volume_Å3_per_atom": 16.84, "magnetic_order": "none", "dimensions_of_bonding": 3, "is_polar": false, "nearest_neighbours_Å": {"Nb–Co": 2.39, "Zr–Co": 2.81}, "neighbours": {"Zr": "6 Co (4 at 2.81 and 2 at 2.87 Å), 4 Nb (2 at 3.13 and 2 at 3.15 Å) and 5 Zr (1 at 3.32 and 4 at 3.38 Å)", "Nb": "4 Co at 2.39 Å and 8 Zr (4 at 3.13 and 4 at 3.15 Å) [icosahedron]", "Co": "2 Nb at 2.39 Å, 2 Co at 2.46 and 2.88 Å and 6 Zr (4 at 2.81 and 2 at 2.87 Å)"}, "shortest_distances_of_other_pairs_Å": {"Nb–Nb": 3.8}, "lowest_mixture_of_other_formulas": [{"formula": "ZrCo", "space_group": "Pm-3m", "share_of_atoms": 0.8, "formation_energy_eV_per_atom": -0.318, "structure_is_from": "the Materials Project"}, {"formula": "Nb", "share_of_atoms": 0.2}], "energy_above_that_mixture_meV_per_atom": 114}, "structure": {"cell": {"a": 3.804, "b": 5.343, "c": 8.285}, "sites": [["Zr", "4i", 0, 0, 0.2996], ["Nb", "2b", 0, 0.5, 0.5], ["Co", "4g", 0, 0.2697, 0]], "relaxed_in": "r²SCAN", "before_relaxation": {"source": "a calculated one from the Alexandria database", "space_group": "Immm", "cell": {"a": 3.839, "b": 5.361, "c": 8.34}, "sites": [["Zr", "4i", 0, 0, 0.2987], ["Nb", "2b", 0, 0.5, 0.5], ["Co", "4g", 0, 0.2731, 0]]}}, "notes_on_the_results": {"notes": ["The relaxed crystal is itself among the listed phases, one from Alexandria.", "No lower state came from starting with parallel or opposed spins."]}, "run_times": {"relaxation_and_ground_state": ["The learned potential PET-OMat, first guess at the structure, which DFT may not use (5 atoms): 15 s on 4 vCPUs (AMD EPYC).", "r²SCAN single point, 10 runs: from 7 s (5 atoms, 120 k-points, spin-polarised) to 26 s (10 atoms, 270 k-points, spin-polarised, light settings) on 4 vCPUs (AMD EPYC), summing to 2.5 min.", "r²SCAN single point, 2 runs (10 atoms, 288 k-points, spin-polarised, light settings): 15 to 17 s each on 16 vCPUs (AMD EPYC).", "r²SCAN relaxation (5 atoms, 480 k-points, 6 steps): 18 s on 4 vCPUs (AMD EPYC).", "r²SCAN relaxation (5 atoms, 1,080 k-points, 5 steps): 11 s on 16 vCPUs (AMD EPYC).", "r²SCAN single point with band energies (5 atoms, 576 k-points, bands at 372 k-points): 18 s on 4 vCPUs (AMD EPYC).", "Together these used 25 vCPU-minutes."]}}